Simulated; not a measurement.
{"formula": "C15H15Cl2N5OPd", "space_group": "P-1", "property": "relaxed structure and formation energy", "method": {"name": "r²SCAN+rVV10", "program": "dft", "known_error": "On molecular and organic crystals with hydrogen in our tests, none with a Hubbard U, it put 14 formation energies 0.1 eV per atom below their measured enthalpies, and made volumes 5% too small, on average. Its competing phases and elements may have used any of our builds. Put on one zero, their energies agreed within 0.13 meV per atom in nine of ten, but about one magnetic run in fifty ended in another state."}, "notes": ["The hull is built from a list of measured and predicted phases of these elements, in the same method. Most of those were relaxed by a learned potential and then loosely by DFT, which in a few left the potential's cell as it was.", "In our tests the cohesive energies of 22 transition metals missed by 0.4 eV per atom on average, and a compound carries its elements' errors in proportion.", "The formation energy leaves out zero-point energy, which matters with so much hydrogen, and in our tests those of compounds rich in N–H bonds lay 0.06 to 0.19 eV per atom below their measured enthalpies.", "The cohesive energy is relative to free atoms, and not to free molecules.", "An organic compound can lie far above the hull and still keep, since its bonds change only over high barriers.", "The groups are judged by their atoms' distances, and leave out bonds to metals.", "A label such as C1 counts that element's sites, in the structure's order.", "Our list of phases has no other structure of this formula, so none was compared.", "In a crystal of molecules, the gap in r²SCAN+rVV10 was typically 35 to 45% narrower than by G₀W₀ in our tests."], "values": {"formation_energy_eV_per_atom": -0.113, "energy_above_hull_meV_per_atom": 260, "cohesive_energy_eV_per_atom": 4.85, "band_gap_eV": 2.43, "gap_is_direct": false, "least_direct_gap_eV": 2.44, "density_g_per_cm3": 1.84, "volume_Å3_per_atom": 10.61, "magnetic_order": "none", "covalent_groups_of_non_metals_per_formula_unit": {"C2H3N": 1, "C13H12N4O": 1}, "dimensions_of_bonding": 0, "is_polar": false, "nearest_neighbours_Å": {"N–H": 1.02, "C–H": 1.08, "C–N": 1.15, "C–O": 1.22, "Pd–N": 2.01, "Pd–Cl": 2.3}, "neighbours": {"Pd": "2 N at 2.01 Å (80° apart) and 2 Cl at 2.30 Å [PdN₂Cl₂ square, angles 80 to 95°]", "C1 and C13": "3 H at 1.09 Å and 1 C at 1.44 to 1.48 Å", "C2": "1 N at 1.15 Å and 1 C at 1.44 Å (N–C–C 179°)", "C3, C5, C6, C7, C10 and C14": "1 H at 1.08 Å and 2 C at 1.39 Å (C–C–C 118 to 119°)", "C4 and C15": "1 H at 1.08 Å, 1 N at 1.33 Å and 1 C at 1.39 Å (N–C–C 122 to 123°)", "C8": "1 O at 1.22 Å, 1 N at 1.38 Å and 1 C at 1.50 Å", "C9, C11 and C12": "1 N at 1.30 to 1.36 Å and 2 C at 1.39 to 1.50 Å", "O": "1 C at 1.22 Å", "N1": "1 C at 1.15 Å", "N2": "2 C at 1.33 and 1.36 Å (120° apart) and 1 Pd at 2.01 Å", "N3": "1 C at 1.30 Å, 1 N at 1.36 Å (C–N–N 121°) and 1 Pd at 2.01 Å", "N4": "1 H at 1.02 Å, 1 N at 1.36 Å and 1 C at 1.38 Å (N–N–C 124°)", "N5": "2 C at 1.33 and 1.34 Å (118° apart)", "H1, H2, H3, H4, H5, H6, H7, H8, H9, H10, H12, H13, H14 and H15": "1 C at 1.08 to 1.09 Å", "H11": "1 N at 1.02 Å, facing 1 Cl at 2.44 Å (N–H···Cl 125°), with 1 N to the side at 2.12 Å (N–H···N 107°)", "Cl1 and Cl2": "1 Pd at 2.30 Å"}, "shortest_distances_of_other_pairs_Å": {"Pd–Pd": 3.8}, "lowest_mixture_of_other_formulas": [{"formula": "C", "share_of_atoms": 0.361}, {"formula": "NH4Cl", "space_group": "P-43m", "share_of_atoms": 0.246, "formation_energy_eV_per_atom": -0.706, "structure_is_from": "the Materials Project"}, {"formula": "Pd(NH3)4Cl2·4NH3", "space_group": "P2_1/c", "share_of_atoms": 0.179, "formation_energy_eV_per_atom": -0.468}, {"formula": "NH4CH2O2N", "space_group": "Ibam", "share_of_atoms": 0.141, "formation_energy_eV_per_atom": -0.731, "structure_is_from": "the Materials Project"}, {"formula": "C3H6N6", "space_group": "P2_1/c", "share_of_atoms": 0.051, "formation_energy_eV_per_atom": -0.23}, {"formula": "Pd", "share_of_atoms": 0.021}], "energy_above_that_mixture_meV_per_atom": 260}, "structure": {"cell": {"a": 7.481, "b": 9.057, "c": 12.914, "alpha": 94.75, "beta": 98.04, "gamma": 105.71}, "sites": [["Pd", "2i", 0.2464, 0.3958, 0.0084], ["C", "2i", 0.0817, 0.9605, 0.6595], ["C", "2i", 0.1431, 0.897, 0.5693], ["C", "2i", 0.1656, 0.7437, 0.2291], ["C", "2i", 0.1811, 0.6048, 0.1829], ["C", "2i", 0.1837, 0.867, 0.1707], ["C", "2i", 0.2201, 0.8498, 0.0686], ["C", "2i", 0.2296, 0.4487, 0.515], ["C", "2i", 0.2334, 0.5106, 0.7071], ["C", "2i", 0.2403, 0.7096, 0.028], ["C", "2i", 0.279, 0.3653, 0.434], ["C", "2i", 0.285, 0.4239, 0.6177], ["C", "2i", 0.2898, 0.6824, 0.9245], ["C", "2i", 0.3494, 0.812, 0.8629], ["C", "2i", 0.3806, 0.262, 0.4591], ["C", "2i", 0.431, 0.2464, 0.5647], ["O", "2i", 0.1217, 0.5868, 0.6958], ["N", "2i", 0.1913, 0.8481, 0.496], ["N", "2i", 0.2175, 0.5883, 0.0851], ["N", "2i", 0.2894, 0.54, 0.8981], ["N", "2i", 0.3292, 0.495, 0.8027], ["N", "2i", 0.3847, 0.3256, 0.643], ["H", "2i", -0.023, 0.0186, 0.6323], ["H", "2i", 0.0189, 0.8676, 0.7036], ["H", "2i", 0.1394, 0.7525, 0.3095], ["H", "2i", 0.1532, 0.5325, 0.4998], ["H", "2i", 0.1621, 0.5032, 0.2231], ["H", "2i", 0.1685, 0.9766, 0.2023], ["H", "2i", 0.1999, 0.0449, 0.7109], ["H", "2i", 0.2388, 0.3801, 0.3525], ["H", "2i", 0.2305, 0.944, 0.0211], ["H", "2i", 0.2267, 0.8438, 0.827], ["H", "2i", 0.3822, 0.4022, 0.8026], ["H", "2i", 0.4411, 0.9117, 0.9161], ["H", "2i", 0.4254, 0.7821, 0.8023], ["H", "2i", 0.4229, 0.1951, 0.3984], ["H", "2i", 0.4869, 0.8316, 0.4134], ["Cl", "2i", 0.1893, 0.2484, 0.1434], ["Cl", "2i", 0.295, 0.1921, 0.9087]], "relaxed_in": "r²SCAN+rVV10", "before_relaxation": {"source": "a measured one from the Crystallography Open Database", "space_group": "P-1", "cell": {"a": 7.933, "b": 9.184, "c": 12.911, "alpha": 94.64, "beta": 98.64, "gamma": 104.23}, "sites": [["Pd", "2i", 0.2468, 0.3954, 0.0074], ["C", "2i", 0.0909, 0.9658, 0.6605], ["C", "2i", 0.1455, 0.9019, 0.5718], ["C", "2i", 0.1543, 0.7434, 0.2189], ["C", "2i", 0.1717, 0.6052, 0.1756], ["C", "2i", 0.1782, 0.8618, 0.1611], ["C", "2i", 0.224, 0.8452, 0.0623], ["C", "2i", 0.2293, 0.4335, 0.5148], ["C", "2i", 0.2408, 0.4984, 0.7077], ["C", "2i", 0.2441, 0.7064, 0.0237], ["C", "2i", 0.282, 0.357, 0.4342], ["C", "2i", 0.2936, 0.4155, 0.6173], ["C", "2i", 0.2977, 0.6762, 0.9214], ["C", "2i", 0.3565, 0.8002, 0.8582], ["C", "2i", 0.3932, 0.2683, 0.4583], ["C", "2i", 0.4526, 0.2579, 0.5633], ["O", "2i", 0.1254, 0.5631, 0.6966], ["N", "2i", 0.1879, 0.8544, 0.4985], ["N", "2i", 0.2148, 0.5878, 0.0805], ["N", "2i", 0.297, 0.5355, 0.8977], ["N", "2i", 0.3408, 0.4918, 0.8025], ["N", "2i", 0.4041, 0.3305, 0.6431], ["H", "2i", 0.006, 0.027, 0.636], ["H", "2i", 0.04, 0.908, 0.691], ["H", "2i", 0.119, 0.732, 0.295], ["H", "2i", 0.137, 0.482, 0.504], ["H", "2i", 0.157, 0.521, 0.215], ["H", "2i", 0.168, 0.951, 0.187], ["H", "2i", 0.184, 0.054, 0.708], ["H", "2i", 0.229, 0.369, 0.357], ["H", "2i", 0.232, 0.922, 0.017], ["H", "2i", 0.247, 0.796, 0.821], ["H", "2i", 0.388, 0.434, 0.8], ["H", "2i", 0.41, 0.857, 0.896], ["H", "2i", 0.439, 0.785, 0.8], ["H", "2i", 0.443, 0.221, 0.404], ["H", "2i", 0.465, 0.807, 0.413], ["Cl", "2i", 0.1815, 0.2532, 0.1405], ["Cl", "2i", 0.3022, 0.1963, 0.9122]]}}, "measured": ["The calculation began from the structure of COD 4346260 (Kitamura et al., Inorganic chemistry, 2015, doi:10.1021/acs.inorgchem.5b01128)."], "notes_on_the_results": {"notes": ["DFT reaches this structure both by itself and after a learned potential has taken the relaxation's first steps. No distortion of lower symmetry was looked for, except any that an order of spins or orbitals brings, so the crystal may be unstable against one.", "Its volume ends 8% smaller than in the measured structure from which it began. The calculation leaves out thermal and zero-point expansion.", "The strongest bonds, judged by their lengths, form separate PdC₁₃ON₄H₁₂Cl₂ and C₂H₃N groups, and the shortest contact between those is H–H at 2.13 Å. Between atoms other than H it is C–O at 3.15 Å.", "The formation energy is relative to fcc Pd (ferromagnetic in r²SCAN+rVV10, unlike the real metal; the moments lower that metal by about 10 meV per Pd atom), graphite, O₂ molecules, N₂ molecules, H₂ molecules and Cl₂ molecules.", "No moments survive from a start with parallel spins.", "The band gap is indirect, from a point near k = (0.28, −0.03, 0.39) to a point near k = (0.13, 0.39, 0.23). At their nearest, the two edges' k-points lie 0.30 Å⁻¹ apart. The least direct gap lies at a point near k = (0.17, 0.33, 0.33). Here k is in the reciprocal axes of the conventional cell."]}, "run_times": {"relaxation_and_ground_state": ["The learned potential PET-MAD, first guess at the structure, which DFT may not use (78 atoms): 65 s on 4 vCPUs (AMD EPYC).", "r²SCAN+rVV10 single point, 2 runs (78 atoms, 12 k-points, spin-polarised): 21 to 28 s each on 16 vCPUs (Intel Xeon).", "r²SCAN+rVV10 relaxation, 5 runs (78 atoms): from 17 s (18 k-points, 2 steps) to 69 s (12 k-points, 15 steps) on 16 vCPUs, summing to 3.3 min.", "r²SCAN+rVV10 single point with band energies, 2 runs (78 atoms, 18 k-points): 27 s (bands at 31 k-points) and 31 s (bands at 69 k-points) on 16 vCPUs (Intel Xeon).", "Together these used 85 vCPU-minutes."]}}